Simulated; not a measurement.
{"formula": "Na5Co3F12", "space_group": "P-62m", "property": "relaxed structure and formation energy", "method": {"name": "r²SCAN+U (U = 2.3 eV on Co)", "program": "dft", "known_error": "On oxides and halides with a U in our tests, it missed measured formation enthalpies by 0.03 eV per atom and volumes by 1% on average. Its competing phases and elements may have used any of our builds. Put on one zero, their energies agreed within 0.13 meV per atom in nine of ten, but about one magnetic run in fifty ended in another state."}, "notes": ["A learned potential took the relaxation's first steps, and DFT finished it. No distortion of lower symmetry was looked for, except any that an order of spins or orbitals brings, so the crystal may be unstable against one.", "The hull is built from a list of measured and predicted phases of these elements, in the same method. Most of those were relaxed by a learned potential and then loosely by DFT, which in a few left the potential's cell as it was.", "The energies of the metals with a U, and of O₂, F₂ and Cl₂, each have a shift that is fitted to measured formation enthalpies.", "In our tests on fluorides of Cr and Co, the method favoured the metal's higher valence by about 0.2 eV per metal atom, which bears on the energy above the hull.", "The states at the Fermi level are averaged over about 0.1 eV.", "A label such as Na1 counts that element's sites, in the structure's order.", "The formation energy is relative to bcc Na, Co's fitted energy and F₂'s fitted energy.", "Our list of phases has no other structure of this formula, so none was compared.", "r²SCAN+U can choose the wrong magnetic order, or give one to a crystal that really has none."], "caution": "Some of these results are doubtful; see the notes after them.", "values": {"formation_energy_eV_per_atom": -2.653, "energy_above_hull_meV_per_atom": 16, "band_gap_eV": 0.0, "states_at_fermi_level_per_eV_per_atom": 0.48, "unenhanced_sommerfeld_coefficient_mJ_per_K2_per_mol_of_atoms": 1.14, "density_g_per_cm3": 3.63, "volume_Å3_per_atom": 11.9, "magnetic_order": "ferromagnetic", "kind_of_order_is_decided_in_this_method": false, "net_moment_μB_per_formula_unit": 10.0, "dimensions_of_bonding": 3, "is_polar": false, "nearest_neighbours_Å": {"Co–F": 1.94, "Na–F": 2.27}, "neighbours": {"Na1": "9 F (6 at 2.39 and 3 at 2.70 Å)", "Na2": "7 F (1 at 2.27, 4 at 2.35 and 2 at 2.37 Å)", "Co": "6 F (2 at 1.94, 2 at 2.01 and 2 at 2.05 Å) [CoF₆ octahedron, angles 77 to 104°]", "F1": "2 Co at 2.01 Å (104° apart) and 3 Na (1 at 2.27 and 2 at 2.70 Å)", "F2": "2 Co at 2.05 Å (102° apart) and 2 Na at 2.37 Å", "F3": "1 Co at 1.94 Å and 4 Na (2 at 2.35 and 2 at 2.39 Å)"}, "shortest_distances_of_other_pairs_Å": {"Na–Na": 3.17, "Co–Co": 3.17, "Na–Co": 3.32}, "lowest_mixture_of_other_formulas": [{"formula": "Na3CoF6", "space_group": "P2_1/c", "share_of_atoms": 0.5, "formation_energy_eV_per_atom": -2.708, "structure_is_from": "the Materials Project"}, {"formula": "NaCoF3", "space_group": "Pnma", "share_of_atoms": 0.5, "formation_energy_eV_per_atom": -2.63, "structure_is_from": "the Materials Project"}], "energy_above_that_mixture_meV_per_atom": 16}, "structure": {"cell": {"a": 9.308, "c": 3.173}, "sites": [["Na", "2c", "1/3", "2/3", 0], ["Na", "3f", 0.2887, 0, 0], ["Co", "3g", 0.6659, 0, 0.5], ["F", "3f", 0.5326, 0, 0], ["F", "3f", 0.8048, 0, 0], ["F", "6k", 0.2051, 0.4453, 0.5]], "relaxed_in": "r²SCAN+U (U = 2.3 eV on Co)", "before_relaxation": {"source": "a calculated one from the Alexandria database", "space_group": "P-62m", "cell": {"a": 9.51, "c": 3.205}, "sites": [["Na", "2c", "1/3", "2/3", 0], ["Na", "3f", 0.2892, 0, 0], ["Co", "3g", 0.6671, 0, 0.5], ["F", "3f", 0.5339, 0, 0], ["F", "3f", 0.8047, 0, 0], ["F", "6k", 0.2067, 0.4437, 0.5]]}}, "notes_on_the_results": {"notes": ["Through its 9 F, Na1 shares faces with 5 Na, edges with 6 Co, and corners with 9 Na. Through its 7 F, Na2 shares faces with 2 Na, edges with 2 Na and 4 Co, and corners with 6 Na and 2 Co. Through its 6 F, Co shares edges with 8 Na and 2 Co, and corners with 2 Na.", "The relaxed crystal is itself among the listed phases, one from Alexandria.", "The magnetic order is undecided, since the lowest states are too close to rank with confidence.", "Occupations of the d shells' natural orbitals, out of 1 for each spin, with U = 2.3 eV on Co: Co, majority 1.00 × 5 and minority 1.00, 0.72, 0.15, 0.11, 0.05.", "The electrons with a U may settle in several states, and this is the lowest that a search found in this cell.", "The crystal comes out as a metal with its U, which suits insulators: a U favours moments, and an order of charges or orbitals that would open a gap can be missed."]}, "run_times": {"relaxation_and_ground_state": ["The learned potential PET-OMat, first guess at the structure, which DFT may not use (20 atoms): 12 s on 4 vCPUs (AMD EPYC).", "r²SCAN+U single point, 11 runs: from 13 s (20 atoms, 176 k-points, light settings) to 8.1 min (20 atoms, 576 k-points, spin-polarised) on 4 vCPUs, summing to 17 min.", "r²SCAN+U single point, 8 runs (spin-polarised, light settings): from 14 s to 78 s (both of those: 40 atoms, 96 k-points) on 16 vCPUs, summing to 4.7 min.", "r²SCAN+U single point (40 atoms, 288 k-points, spin-polarised): 10 s on one H100 GPU.", "r²SCAN+U search for the lowest filling of the orbitals, 3 runs (20 atoms, 20 k-points, spin-polarised, light settings): 31 s to 26 min each on 4 vCPUs, summing to 49 min.", "r²SCAN+U relaxation, 2 runs (20 atoms, 192 k-points, spin-polarised, 6 steps): 78 to 92 s each on 4 vCPUs.", "r²SCAN+U single point (20 atoms, 72 k-points, spin-polarised): 83 s on 4 vCPUs (Intel Xeon 6975P-C).", "r²SCAN+U single point with band energies, 2 runs (20 atoms, 576 k-points, spin-polarised): 1.7 min (bands at 12 k-points) and 2.8 min (bands at 112 k-points) on 4 vCPUs (Intel Xeon).", "Together these used 6.2 vCPU-hours and 10 s of an H100."]}}